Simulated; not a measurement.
{"material": "amorphous TeO₂", "defect": "Ge in place of Te", "method": "These results are calculated by density functional theory, in the hybrid HSE06 unless a key names another functional. The film is modelled by 6 periodic cells, with no surface, which were chosen from 8 for a low energy and a wide gap. First the learned potential PET-MAD-S 1.6 quenched them from the melt at about 50 K/ps, with springs to keep hot anions from pairing. r²SCAN then aged each by keeping whichever of over 100 local disturbances lowered it, and r²SCAN+rVV10 relaxed it to zero stress. Plain r²SCAN then relaxed its atoms once more. Each site is a random Te atom of a cell. The film only relaxes about the defect, and isn't melted or annealed with it, so an impurity that was there during growth may be bonded otherwise. Our plane-wave PAW DFT code relaxed each charge at fixed volume and spin, first in r²SCAN (500 eV) from distorted starts and from the neighbouring charges' structures, and then in HSE06 (450 eV) from the best of those, at Γ. Spin–orbit coupling and zero-point motion are left out. Charged cells have Kumagai and Oba's correction, and vertical levels that of Gake et al., both in our own code, with the film's dielectric constants from perturbation theory in r²SCAN, at Γ in one to three of its cells.", "known_error": "In our tests, mostly on vacancies, H and main-group guests in oxides and nitrides, a site's thermodynamic level in HSE06 moved by 0.05 eV in VASP at the same structures (root mean square), by 0.2 in a cell four times as large, and by 0.2 with 60% more starts, which moved a mean of six sites by 0.1. Most hardly moved, and a few by 1 eV or more. Those starts moved HSE06's vertical levels by 0.4 eV, and formation energies in both HSE06 and r²SCAN by 0.2, apart from two sites in Si₃N₄. Where we compared them, HSE06's gaps of such cells lay from about 1.5 eV under measured ones (SiO₂ and AlN) to about 1 over (Nb₂O₅), so whether a level near an edge is in a real film's gap isn't settled.", "check_against_measurements": "In HSE06, eleven vertical levels in amorphous oxides were 0.9 eV from measured absorption, photoemission and detrapping energies (root mean square), which misses our bar of 0.6, though an absorption also has the attraction that these leave out. The error in a change was 1.2 eV, against 2.1 for predicting none. HSE06's thermodynamic levels in two silicate glasses failed against redox potentials in melts: under 80% of pairs were in order, and changes were worse than predicting none. A melt compensates each charge and these cells don't, and the errors follow the defect's charge, by about 1 eV for each unit.", "definitions": "A level is the Fermi level at which two relaxed charges are equal in energy, whatever barrier lies between them. A vertical level keeps the atoms of its first charge, and has no attraction between electron and hole. Each method's edges are its own highest filled and lowest empty levels of the same cell with nothing added. They can be tail states, and they and the film's own traps can lie on the miscoordinated atoms that a fast quench leaves. U is the level at which a charge gains an electron less that at which it loses one. It is given only at sites where every carrier is on or beside the defect, and the spin on the Ge changes in both steps with no bond between anions made or broken, so its mean needn't be the difference of the mean levels. A carrier counts as spread if under about half of it lies in a sphere of 15 atoms' volume. So small a cell can't hold a shallow, hydrogen-like state. A state with no unpaired electron is spin-restricted. Each method has its own state of each charge, which is the lowest that it found, except that one with a spread carrier has to be 0.7 eV lower to count, and one with a carrier trapped elsewhere 0.5 eV. Charges that weren't tried can be lower, as the film itself can trap further carriers. A bond is any contact within 0.45 Å of the covalent radii's sum that no third atom bridges at over 80°. Formation energies have the Fermi level at the method's own valence edge, and exchange atoms with Ge and trigonal Te. They leave out what the glass itself gained, where undoing the defect shows a gain. If the Ge held all the change, its formal valence would be the charge plus 4. An atom's spin or share is that in its Voronoi cell.", "charges_tried": ["+1", "0", "−1", "−2"], "site": "2 of 6", "place_angstrom": [9.02, 4.38, 4.88], "bonds_of_the_Te_that_was_there_in_r2scan": "O at 1.86, O at 1.88, O at 1.96 Å", "the_host_cells_atoms_by_number_of_bonds_in_r2scan": {"O": {"1": 3, "2": 61, "3": 4}, "Te": {"3": 4, "4": 23, "5": 7}}, "structure_before_relaxing_made_from_the_r2scan_host": {"lattice_angstrom": [[11.875, -0.274, -0.096], [-0.276, 11.321, -0.369], [-0.094, -0.368, 12.148]], "positions_angstrom": {"O1": [9.17, 8.44, 3.34], "O2": [10.8, 4.76, 4.4], "O3": [7.98, 9.29, 10.76], "O4": [1.72, 1.35, 4.71], "O5": [10.44, 8.82, 9.7], "O6": [8.08, 7.05, 5.63], "O7": [1.74, 7.91, 6.35], "O8": [5.51, 1.97, 8.51], "O9": [10.52, 5.66, -0.03], "O10": [5.07, 6.72, 0.19], "O11": [6.28, 2.93, 11.0], "O12": [9.37, 10.06, 1.0], "O13": [4.17, 10.46, 2.33], "O14": [7.7, 7.61, 0.22], "O15": [1.58, 10.62, 2.7], "O16": [9.9, 0.14, 11.17], "O17": [0.99, 3.22, 6.39], "O18": [2.23, 3.52, 2.5], "O19": [8.88, -0.44, 8.78], "O20": [7.36, 4.9, 0.74], "O21": [0.76, 5.77, 2.8], "O22": [0.25, 9.66, 0.37], "O23": [8.53, 2.53, 0.25], "O24": [11.3, 3.49, 1.81], "O25": [9.16, 2.51, 4.29], "O26": [6.37, 0.88, 1.3], "O27": [0.35, 1.1, 0.58], "O28": [8.55, 2.21, 9.59], "O29": [0.3, 5.45, 7.47], "O30": [3.61, 11.14, 4.86], "O31": [8.28, 4.85, 3.25], "O32": [1.96, 0.86, 10.49], "O33": [6.3, 7.31, 8.41], "O34": [2.4, 10.84, -0.3], "O35": [9.06, -0.07, 3.71], "O36": [6.24, 4.85, 7.01], "O37": [5.52, 9.55, 0.29], "O38": [9.56, 2.47, 6.93], "O39": [11.2, 7.95, 7.11], "O40": [9.17, 9.71, 5.78], "O41": [3.91, 3.78, 5.82], "O42": [6.52, 9.47, 6.56], "O43": [0.54, 4.77, 10.27], "O44": [11.07, 10.39, 7.67], "O45": [6.29, 0.84, 3.87], "O46": [3.74, 2.68, 10.6], "O47": [1.04, 10.4, 5.82], "O48": [3.45, 1.93, 0.84], "O49": [1.85, 7.15, 0.04], "O50": [6.03, 10.06, 9.38], "O51": [10.93, 2.6, 11.46], "O52": [3.94, 6.44, 6.24], "O53": [4.9, 3.08, 2.72], "O54": [6.54, 3.3, 4.79], "O55": [8.67, 6.76, 9.83], "O56": [5.05, 7.75, 4.2], "O57": [4.21, 10.77, 7.48], "O58": [4.13, 5.55, 2.65], "O59": [2.5, 7.72, 3.89], "O60": [6.91, 4.81, 9.49], "O61": [3.84, 7.98, 10.49], "O62": [1.45, 7.14, 9.38], "O63": [10.05, 4.32, 8.85], "O64": [6.67, 6.88, 2.59], "O65": [2.94, 1.52, 7.27], "O66": [0.37, 8.28, 2.51], "O67": [1.61, 5.4, 5.06], "O68": [11.09, 0.78, 5.24], "Te69": [2.08, 4.7, 6.76], "Te70": [0.09, 4.82, 0.13], "Te71": [6.03, 10.66, 1.96], "Te72": [0.67, 7.16, 4.13], "Te73": [8.23, 6.32, 1.64], "Te74": [4.78, 7.26, 2.29], "Te75": [3.58, 8.12, 5.48], "Te76": [1.05, 1.15, 6.46], "Te77": [11.56, 5.77, 9.03], "Te78": [0.85, 9.36, 7.4], "Te79": [3.68, 0.81, 11.28], "Te80": [3.72, 3.85, 1.44], "Te81": [10.1, 9.98, 2.67], "Te82": [9.26, 0.92, 5.47], "Te83": [10.19, 2.45, 8.7], "Te84": [7.76, 8.7, 4.92], "Te85": [10.34, 1.6, 0.57], "Te86": [5.13, 3.48, 9.51], "Te87": [4.66, 0.97, 6.77], "Te88": [5.34, 4.9, 5.34], "Te89": [9.64, 9.16, 7.8], "Te90": [7.59, 5.99, 8.17], "Te91": [9.47, 8.36, -1.06], "Te92": [6.72, 2.46, 2.99], "Te93": [8.04, -0.22, 10.44], "Te94": [0.83, -0.55, 11.47], "Te95": [0.47, 3.98, 3.51], "Te96": [8.08, 3.63, 11.23], "Te97": [1.73, 9.13, 1.4], "Te98": [5.32, 9.12, 7.94], "Te99": [5.81, 7.73, 11.31], "Te100": [2.72, 6.45, 10.64], "Te101": [3.21, 0.54, 3.6], "Ge102": [9.02, 4.38, 4.88]}}, "gap_in_hse06_ev": 3.9, "gap_in_r2scan_ev": 3.06, "levels": [{"charges": "+1/0", "above_valence_edge_in_hse06_ev": 0.74, "below_conduction_edge_in_hse06_ev": 3.15, "above_valence_edge_in_r2scan_ev": 0.39, "notes_on_hse06": ["Here a carrier lies mainly on the film's atoms beyond the defect's first neighbours at charge +1, in a trap that the film has anyway or that the defect made."]}, {"charges": "0/−1", "above_valence_edge_in_hse06_ev": 3.07, "below_conduction_edge_in_hse06_ev": 0.82, "above_valence_edge_in_r2scan_ev": 2.47}, {"charges": "−1/−2", "above_valence_edge_in_hse06_ev": 1.56, "below_conduction_edge_in_hse06_ev": 2.34, "above_valence_edge_in_r2scan_ev": 1.11}, {"charges": "0/−2", "above_valence_edge_in_hse06_ev": 2.31, "below_conduction_edge_in_hse06_ev": 1.58, "above_valence_edge_in_r2scan_ev": 1.79}], "vertical_levels": [{"from_charge": "−1", "to_charge": "0", "above_valence_edge_in_hse06_ev": 0.05, "below_conduction_edge_in_hse06_ev": 3.84}, {"from_charge": "−1", "to_charge": "−2", "above_valence_edge_in_hse06_ev": 3.13, "below_conduction_edge_in_hse06_ev": 0.77}, {"from_charge": "−2", "to_charge": "−1", "above_valence_edge_in_hse06_ev": 0.17, "below_conduction_edge_in_hse06_ev": 3.72}], "u_by_charge_in_hse06_ev": {"−1": -1.52}, "states_in_hse06": [{"charge": "+1", "unpaired_electrons": 1, "carriers": "some trapped elsewhere in the film", "lowest_of_the_charges_tried_at_fermi_levels": "below 0.74 eV", "formation_energy_in_r2scan_ev": -1.62, "correction_included_in_hse06_ev": -0.04, "bonds_of_the_added_Ge": "O at 1.74, O at 1.74, O at 1.76, O at 1.77 Å", "atoms_with_most_spin": [{"atom": "Te76", "spin": 0.28, "from_the_added_atom_angstrom": 5.5, "bonds": "O at 1.84, O at 1.98, O at 1.99, O at 2.03, O at 2.08 Å"}, {"atom": "O47", "spin": 0.19, "from_the_added_atom_angstrom": 7.1, "bonds": "Te at 1.94, Te at 2.03 Å"}, {"atom": "O17", "spin": 0.18, "from_the_added_atom_angstrom": 4.6, "bonds": "Te at 1.98, Te at 2.01 Å"}, {"atom": "O68", "spin": 0.1, "from_the_added_atom_angstrom": 4.2, "bonds": "Te at 1.91, Te at 1.99 Å"}], "other_minima": [{"uncorrected_energy_over_this_in_hse06_ev": 0.1, "unpaired_electrons": 1}], "unpaired_electrons_tried_in_either_method": [1], "starts": {"HSE06": 3, "r²SCAN": 22}, "largest_force_ev_per_angstrom": 0.028, "relaxed_positions_of_atoms_that_moved_over_0.15_angstrom": {"O1": [9.35, 8.35, 3.32], "O2": [10.06, 4.76, 4.23], "O6": [8.31, 7.08, 5.73], "O7": [1.7, 7.79, 6.55], "O8": [5.01, 1.48, 8.84], "O9": [10.13, 5.72, 0.22], "O10": [4.94, 6.68, 0.32], "O11": [6.43, 2.81, 10.69], "O13": [4.25, 10.76, 2.2], "O15": [1.65, 10.86, 2.63], "O17": [0.53, 2.8, 6.77], "O18": [2.03, 3.58, 2.85], "O20": [7.27, 4.95, 0.39], "O21": [0.38, 5.86, 3.05], "O22": [0.24, 9.79, 0.45], "O23": [8.53, 2.64, 0.12], "O24": [10.97, 3.64, 1.88], "O25": [9.42, 2.2, 4.29], "O26": [6.35, 0.65, 0.66], "O28": [8.67, 2.26, 9.47], "O29": [1.5, 4.88, 8.19], "O31": [7.62, 3.9, 2.95], "O32": [1.96, 1.0, 10.7], "O33": [7.04, 7.76, 8.58], "O35": [9.02, -0.3, 3.74], "O36": [6.07, 5.87, 7.09], "O37": [5.45, 9.36, 0.38], "O38": [9.67, 2.02, 6.97], "O41": [5.03, 3.33, 6.71], "O42": [6.48, 9.44, 6.4], "O43": [0.31, 5.18, 10.6], "O45": [6.54, 1.35, 3.14], "O46": [3.82, 2.85, 10.8], "O47": [1.06, 10.24, 5.8], "O48": [3.52, 2.0, 0.99], "O49": [1.86, 7.48, 0.12], "O50": [6.07, 10.18, 9.18], "O51": [10.93, 2.73, 11.56], "O52": [3.45, 5.77, 6.09], "O53": [4.87, 3.46, 2.68], "O54": [7.6, 4.0, 5.77], "O55": [9.07, 6.66, 9.82], "O56": [4.97, 7.29, 4.38], "O57": [3.99, 10.32, 7.4], "O58": [3.69, 5.74, 2.62], "O59": [2.39, 7.62, 4.09], "O60": [6.95, 4.98, 9.44], "O61": [3.91, 7.82, 10.45], "O63": [10.52, 4.05, 8.54], "O64": [6.55, 6.57, 2.57], "O65": [2.76, 1.26, 7.26], "O66": [0.44, 8.44, 2.55], "O67": [0.76, 5.18, 5.48], "O68": [11.1, 0.4, 5.24], "Te69": [1.96, 4.17, 6.49], "Te70": [-0.22, 4.99, 0.39], "Te71": [6.08, 10.8, 1.71], "Te72": [0.49, 7.44, 4.12], "Te73": [8.14, 6.18, 1.5], "Te74": [4.77, 7.23, 2.44], "Te75": [3.51, 7.6, 5.69], "Te76": [0.94, 0.91, 6.32], "Te77": [11.82, 5.57, 8.79], "Te79": [3.7, 0.95, 11.41], "Te80": [3.32, 4.02, 1.65], "Te82": [9.22, 0.67, 5.46], "Te83": [10.36, 2.16, 8.66], "Te84": [7.9, 8.62, 4.88], "Te86": [5.07, 3.25, 9.41], "Te87": [4.53, 0.65, 6.93], "Te88": [5.74, 4.66, 5.69], "Te90": [7.79, 6.09, 8.16], "Te92": [6.49, 2.72, 1.86], "Te95": [-0.16, 4.14, 3.77], "Te96": [8.14, 3.67, 10.92], "Te97": [1.85, 9.37, 1.32], "Te98": [5.53, 8.93, 7.9], "Te99": [5.71, 7.58, 11.38], "Te100": [2.58, 6.48, 10.75], "Te101": [3.28, 0.7, 3.59], "Ge102": [8.63, 3.75, 4.4]}}, {"charge": "0", "unpaired_electrons": 0, "lowest_of_the_charges_tried_at_fermi_levels": "above 0.74 eV and below 2.31 eV", "formation_energy_in_r2scan_ev": -1.23, "bonds_of_the_added_Ge": "O at 1.73, O at 1.74, O at 1.76, O at 1.77 Å", "unpaired_electrons_tried_in_either_method": [0], "starts": {"HSE06": 1, "r²SCAN": 15}, "largest_force_ev_per_angstrom": 0.037, "relaxed_positions_of_atoms_that_moved_over_0.15_angstrom": {"O1": [9.2, 8.34, 3.23], "O2": [10.07, 4.78, 4.25], "O8": [5.25, 1.58, 8.76], "O9": [10.2, 5.71, 0.22], "O11": [6.43, 2.87, 10.77], "O13": [4.24, 10.76, 2.23], "O14": [7.85, 7.61, 0.31], "O15": [1.62, 10.78, 2.67], "O17": [0.55, 3.11, 6.47], "O18": [2.03, 3.62, 2.82], "O20": [7.35, 4.98, 0.44], "O21": [0.31, 5.88, 2.97], "O24": [10.97, 3.6, 1.9], "O25": [9.4, 2.23, 4.31], "O26": [6.24, 0.71, 0.7], "O28": [8.67, 2.28, 9.47], "O29": [1.45, 5.07, 8.14], "O31": [7.59, 3.94, 3.01], "O32": [1.94, 1.02, 10.59], "O33": [6.98, 7.78, 8.62], "O35": [9.01, -0.28, 3.75], "O36": [6.05, 5.8, 7.23], "O37": [5.47, 9.36, 0.37], "O38": [9.74, 2.08, 6.96], "O41": [4.93, 3.4, 6.45], "O43": [0.37, 5.12, 10.62], "O45": [6.62, 1.34, 3.15], "O46": [3.8, 2.88, 10.7], "O48": [3.4, 2.06, 0.91], "O49": [1.99, 7.33, 0.22], "O52": [3.62, 6.0, 6.04], "O53": [4.85, 3.33, 2.67], "O54": [7.6, 4.03, 5.81], "O55": [9.05, 6.67, 9.89], "O56": [5.02, 7.57, 4.29], "O57": [4.08, 10.46, 7.42], "O58": [3.87, 5.68, 2.7], "O59": [2.42, 7.64, 4.0], "O60": [6.98, 5.0, 9.52], "O61": [3.93, 7.83, 10.46], "O62": [1.39, 7.28, 9.6], "O63": [10.51, 4.12, 8.57], "O64": [6.59, 6.67, 2.55], "O67": [0.89, 5.44, 5.32], "O68": [11.1, 0.42, 5.22], "Te69": [1.96, 4.34, 6.45], "Te70": [-0.18, 4.94, 0.41], "Te71": [6.04, 10.83, 1.72], "Te72": [0.54, 7.38, 4.15], "Te75": [3.55, 7.8, 5.6], "Te76": [0.92, 0.99, 6.42], "Te77": [11.8, 5.64, 8.89], "Te79": [3.65, 0.95, 11.38], "Te80": [3.36, 4.02, 1.63], "Te82": [9.26, 0.7, 5.47], "Te83": [10.37, 2.23, 8.67], "Te86": [5.13, 3.3, 9.42], "Te87": [4.62, 0.78, 6.88], "Te88": [5.75, 4.81, 5.65], "Te90": [7.76, 6.13, 8.21], "Te92": [6.53, 2.71, 1.88], "Te95": [-0.16, 4.17, 3.75], "Te96": [8.17, 3.69, 10.98], "Te97": [1.83, 9.29, 1.39], "Te98": [5.47, 9.01, 7.91], "Te100": [2.63, 6.45, 10.77], "Te101": [3.2, 0.7, 3.64], "Ge102": [8.62, 3.79, 4.44]}}, {"charge": "−1", "unpaired_electrons": 1, "carriers": "on or beside the defect", "formation_energy_in_r2scan_ev": 1.24, "correction_included_in_hse06_ev": 0.15, "bonds_of_the_added_Ge": "O at 1.76, O at 1.77, O at 1.84 Å", "atoms_with_most_spin": [{"atom": "Ge102", "spin": 0.57}, {"atom": "O31", "spin": 0.1, "from_the_added_atom_angstrom": 1.8, "bonds": "Ge at 1.77, Te at 2.03 Å"}], "other_minima": [{"uncorrected_energy_over_this_in_hse06_ev": -0.31, "unpaired_electrons": 1, "carriers": "some trapped elsewhere in the film"}], "unpaired_electrons_tried_in_either_method": [1], "starts": {"HSE06": 2, "r²SCAN": 23}, "largest_force_ev_per_angstrom": 0.02, "relaxed_positions_of_atoms_that_moved_over_0.15_angstrom": {"O6": [7.99, 7.13, 5.74], "O14": [7.72, 7.49, 0.12], "O31": [8.13, 4.93, 3.29], "O37": [5.62, 9.43, 0.42], "O54": [6.37, 3.26, 4.81], "Ge102": [9.15, 4.35, 4.62]}}, {"charge": "−2", "unpaired_electrons": 0, "carriers": "on or beside the defect", "lowest_of_the_charges_tried_at_fermi_levels": "above 2.31 eV", "formation_energy_in_r2scan_ev": 2.35, "correction_included_in_hse06_ev": 0.41, "bonds_of_the_added_Ge": "O at 1.86, O at 1.93, O at 2.09 Å", "unpaired_electrons_tried_in_either_method": [0, 2], "starts": {"HSE06": 1, "r²SCAN": 20}, "largest_force_ev_per_angstrom": 0.035, "relaxed_positions_of_atoms_that_moved_over_0.15_angstrom": {"O1": [9.16, 8.41, 3.54], "O2": [10.8, 4.77, 4.16], "O6": [7.88, 7.18, 5.78], "O12": [9.35, 9.8, 1.08], "O14": [7.75, 7.41, 0.03], "O20": [7.38, 4.81, 0.87], "O25": [8.92, 2.56, 4.33], "O26": [6.58, 0.63, 1.08], "O31": [8.12, 4.98, 3.41], "O36": [6.07, 4.94, 7.09], "O37": [5.63, 9.22, 0.57], "O38": [9.41, 2.35, 7.04], "O41": [3.83, 3.94, 5.78], "O42": [6.4, 9.56, 6.6], "O45": [6.44, 0.91, 3.82], "O54": [6.34, 3.3, 4.93], "O58": [4.29, 5.48, 2.69], "O64": [6.66, 7.04, 2.49], "O68": [11.06, 0.99, 5.23], "Te73": [8.23, 6.14, 1.89], "Te84": [7.72, 8.82, 5.03], "Te92": [6.84, 2.65, 3.22], "Te99": [5.93, 7.6, 11.39], "Ge102": [9.15, 4.54, 4.98]}}]}